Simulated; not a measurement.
{"film": "IrAl", "face": "IrAl(110)", "precursor": "Ir(C2H4)2Cp", "co_reactants": ["Al(CH3)2Cl", "H2"], "abbreviations": {"CpH": "cyclopentadiene, C5H6", "Cp": "cyclopentadienyl, C5H5"}, "about": "A calculated cycle of thermal atomic layer deposition (ALD), in growth on one face of the film itself, so it says nothing of nucleation on another material. Its values are calculated, and use a measurement only where they say so. The precursor and the process may never have been tried, and volatility wasn't calculated. * marks an adsorbed species, (g) a gas and (s) a solid. Formulas show which atoms are joined, and no multiple bonds.", "caveat": "In rev-vdW-DF2's tests of this slab with Cl, CO and an adatom, a finer k-mesh than the energies' moved an energy of adsorption by up to 0.04 eV (2.2%), a wider cell (where the site was the same) by 0.02 eV (1.0%), and more held layers by 0.08 eV (4.1%), where the percentages are of those energies' mean size.", "series": ["Thermal ALD on IrAl(110) with Al(CH3)2Cl and then H2, in which the metal's precursor changes", "Thermal ALD on IrAl(110) from Ir(C2H4)2Cp, in which the co-reactant changes", "Thermal ALD from Ir(C2H4)2Cp and Al(CH3)2Cl and then H2, in which the film or its face changes"], "conditions": "Ir(C2H4)2Cp at 10 Pa for 2 s, then Al(CH3)2Cl at 100 Pa for 10 s, then H2 at 100 Pa for 10 s, each followed by 5 s in vacuum. Single Al(CH3)2Cl units are in equilibrium with larger molecules, which are taken to land as such units with no barrier.", "method": {"slab": "The slab was cut from the crystal at rev-vdW-DF2's lattice (a = 3.006 Å), and is 6.5 Å thick, with its lowest 50% of atoms held and Al and Ir outermost. In rev-vdW-DF2 it had the lowest surface energy, by only 1 to 3%, of 8 endings of 5 low-index faces that aren't polar, each in its smallest cell, at chemical potentials midway between those of the film's equilibria with its two neighbouring solids.", "dft": "Plane-wave PAW DFT in our DFT code. Each adsorbed fragment and each step was calculated alone on a slab about 11 to 14 Å wide. Learned potentials proposed poses and paths, and rev-vdW-DF2 gave the structures and the adsorbates' harmonic vibrations. r²SCAN+rVV10, optB88-vdW and RPBE are single points on those. optB88-vdW is close kin to rev-vdW-DF2, so their agreement shows little. RPBE has no dispersion, and can leave a molecule unbound on those structures, which acts as a false barrier to its landing, so its kinetics means little for bulky precursors.", "network": "The steps were listed by rule: the loss of each ligand, the scissions of small fragments, chosen transfers of H and of ligands, and the ways to volatile products. A step outside that list may be faster. A metal complex or silane that any of our cycles doses is taken only in the pose in which it lands, even where a step makes it on the face. Some have a form that is lower by 0.2 to about 2 eV, so such a step can be far too slow. A larger ligand breaks down only by the one or two routes that a rough search with the learned potential PET-MAD found easiest, and takes H in one order. That choice matters: for one Ru precursor, adding other cycles' carbon fragments cut the growth 7 to 600 times, and the precursor's own deposition thousands of times. The co-reactant by itself runs on all this cycle's steps, which depend on the precursor's ligands, so its own deposit, and whether growth counts as self-limited, can differ greatly between cycles on one face.", "rates": "Harmonic transition-state theory, on the adsorbates' own modes less a saddle's lowest, with those under 50 cm⁻¹ raised to that, and ideal gases with their full entropy. There's no tunnelling, and equivalent paths count once. Diffusion and a molecule's landing in its adsorbed state are assumed to have no barrier. An atom joins or leaves a solid, with no barrier, as a bare adatom. On a flat face a lone one usually lies well above the solid, so the last ligand may leave more easily at a real step or island. A metal atom can also do so with one of the face's O, as at a kink, and in a further run with one halogen. Either can give etching, which may or may not be real. Where DFT's layers of a compound film's own elements, or of Al or Zn, gather into islands, atoms also pass straight between those and the solids, which can speed etching as well as growth, though a step's values are a lone adatom's. Other atoms first have to leave theirs.", "simulation": "Our own mean-field rate equations, with 15 sites a nm² and nothing fitted to measurements, ran from the clean face for up to 100 cycles. Residues can go on building up for thousands, so even a growth that isn't marked as still changing may later fall, or stop. By-products never return, one with a metal, Si or B but no C or H leaves no faster than its vapour pressure in that functional allows (where it isn't also a reactant, and the calculated solids and 100 Pa of O2 can make it up; RPBE's is often many powers of ten above the others', and can give false etching), and the face keeps its structure. In a cycle, residues stay on top and block the face, and a solid that their chemical potentials favour is only noted. The precursor was also run by itself, on the steps that all its cycles on this face share, and once more with its metal's carbides, nitrides, oxides and phosphides free to grow and one atomic layer of the film within reach. Any carbon of its own can also become graphite, with no barrier, in a third such run, and in no other. In those three its own O, and its N except on a nitride, are crowded as its other fragments are. No other solid has a surface of its own, so the model can miss the growth of an oxide that ends a real window. The cycles ended sooner only where they repeated exactly, or were very slow to integrate. Any others are marked as still changing if their deposit varied by over 5% plus 0.005 atoms a nm² in the last 30, unless they swing. A swing's mean can depend on the time steps. The metal and each calculated compound of the film's two elements can grow, with no barrier to nucleation or to mixing, though a bare metal atom reaches a compound only through its pure solid, and one atomic layer of the earlier film can react in each cycle, or in the whole of a reactant's run by itself. Many windows rest on that depth. Bare foreign adatoms that are under 1e-20 a site name no solid, unless the face also holds islands of them, or bare carbon chains. A gas whose solids weren't calculated is assumed to have another halide's vapour pressure: IrCl3 takes IrI3's. In rev-vdW-DF2 at 300 °C, 37 pairs of one metal's like chlorides, bromides and iodides, of which at least one was under 100 Pa, differed by a mean 0.8 powers of ten (6% of the free energy of vaporisation), and Mo's and Rh's fluorides by up to 4.", "crowding": "A fragment's binding weakens as in DFT's layers of it, or of one with the same two or more atoms other than H, and steeply beyond the densest, which a small cell can make too sharp for a large ligand. Any other, and NH3, is raised by the layer's spreading pressure times its van der Waals footprint, and if it's volatile by at most its binding. Any attraction in DFT's layers is left out, unless single atoms gather into islands. A gas with a calculated vapour pressure counts as volatile above 1e-4 Pa, a sharp switch that can itself start or stop the growth. Only this cycle's own layers lend their curves, so another cycle on this face may crowd the same fragment differently. A molecule that may lie on top of the layer takes almost no room, so one that evaporates slowly can pile up past a layer. A metal complex's saddle is raised as its reactants are, and any other by the mean of its two sides. There are no hydrogen bonds between unlike species, so NH3 and H2O are hindered too much. In 5678 of our rev-vdW-DF2 calculations of a fragment or a saddle in a layer of another, made after this rule was chosen, the mean rise was 0.52 eV, and 0.80 eV by this rule, whose mean error was 0.50 eV (77% of the rises' mean size). 40% of those layers were of O, CO, Cl or F, and 75% on pure metals. A full layer can jam, since a step's products need their whole size in it, which can give a false lack of growth. Growth can be very sensitive to those sizes: making one residue 7% smaller cut one cycle's a hundredfold, and giving fragments that differ only in H their own sizes, in place of one, moved some onsets by over 200 K, in several functionals alike. The model also assumes that H crowds only H, that bare metal atoms crowd only each other, that a co-reactant's own O, N, halogen, Si, B, Al or Zn species crowd only each other (but for O beside a halide or oxide precursor), and that all the rest crowd each other. In DFT's layers those groups do crowd each other. The assumption stands in for a real layer's defects and for reactions on top of it, so the groups' amounts can add up to more than a real face holds. One further run has a single group. Where a layer was calculated in two cells, and its lone fragment binds more strongly in the wider one than in the narrower, that gain is left out, as is any smaller repulsion."}, "checks_against_measurements": ["This model missed our pass mark against published processes (70% of each outcome right, and temperatures within 50 K, better than guessing their median and 75% in order). So did an earlier version, whose cases guided its changes. It ran at its own doses, on flat faces, and is fitted to no case, but wasn't built blind to any. Growth counted, self-limited or not, at any temperature that the paper tried, unless one foreign solid stayed favoured. The figures are rev-vdW-DF2's. Its new cases are too few for a pass. Of 6 processes that grew the metal, it grew it in 3, but all of those are just old cases with one more dose. In 6 that grew an oxide or a nitride, it grew no metal, but nothing else either. For 7 precursors, its temperatures of decomposition were a mean 219 K from the published ones (42% of the absolute temperature; +162 K with its sign), or 120 K (23%; +40 K) if their carbon can become graphite, against 85 K for guessing their median. Many of the published ones are only upper bounds, and one is disputed. On the old cases, which are no test of the changes, it grew the metal in 19 of the 24 that did (RPBE in 4, and rev-vdW-DF2 in 2 if every adsorbate crowds every other), and wrongly in 3 of the 11 that didn't. It was off by 78 K (16%; +58 K) in 18 lowest reported temperatures of growth, against 47 K for guessing, and by 267 K (50%; +255 K) in 8 of decomposition, or 126 K (24%; +37 K) with graphite, against 86 K. Temperatures outside 50 to 650 °C count as those ends, and without graphite 9 of the 15 precursors didn't decompose below 650 °C. Most of the processes that grew the metal burn the ligands of Ru, Rh or Ir, and none confirms the model's growth from a chloride, or of a silicide or an aluminide.", "Against the tabulated enthalpies of 26 whole reactions of 12 precursors (halides, carbonyls and RuO₄), for each molecule of precursor, the mean absolute error was 1.57 eV (47% of the mean size) in rev-vdW-DF2, 1.59 (47%) in r²SCAN+rVV10, 1.94 (57%) in optB88-vdW and 1.76 (52%) in RPBE. Every one was too far uphill in every method, so the methods' spread doesn't show this error. VASP repeated three of them in all but RPBE, and was a further 0.05 to 0.36 eV uphill (2% to 13% of the error). In rev-vdW-DF2, 93 differences between them of over 0.3 eV (5.1 on average) were 15% off, and 95% had the right sign. So rev-vdW-DF2 missed our pass mark (0.5 eV and 15%). For 3 that burn two precursors' ligands, the mean absolute error was 5.53 eV (8.9% of the mean size) in rev-vdW-DF2, 4.46 (7.1%) in r²SCAN+rVV10, 5.67 (9.1%) in optB88-vdW and 4.88 (7.8%) in RPBE. So rev-vdW-DF2 missed our pass mark (the same).", "Against 15 barriers of small molecules on Ru, Rh, Ir and NiAl, derived from measurements (three are those of functionals that match molecular beams, one of them RPBE), the mean absolute error was 0.41 eV (46% of the mean size) in rev-vdW-DF2, 0.50 (55%) in r²SCAN+rVV10, 0.35 (39%) in optB88-vdW and 0.16 (18%) in RPBE. On average rev-vdW-DF2 put the 7 from the gas 0.56 eV (77%) too low, the 5 splittings on the surface 0.29 eV (31%) too low and the 3 recombinations 0.28 eV (22%) too high. In rev-vdW-DF2, 29 differences between them of over 0.2 eV (0.87 on average) were 58% off, and 86% had the right sign. So rev-vdW-DF2 missed our pass mark (0.2 eV and 25%, with differences under 50% off and 85% right in sign). RPBE met it. Trends between faces are barely tested. No measured case had a halogen, a precursor or a large ligand, or was on Mo or a silicide.", "Against 9 binding energies of H, O and small molecules on Ru, Rh and Ir, derived from measurements, the mean absolute error was 0.33 eV (29% of the mean size) in rev-vdW-DF2, 0.49 (43%) in r²SCAN+rVV10, 0.33 (29%) in optB88-vdW and 0.29 (25%) in RPBE. In rev-vdW-DF2, all of them were too strong. RPBE's error is mostly that of NH₃ and two alkanes, which it binds too weakly or not at all. In rev-vdW-DF2, 7 differences between them of over 0.2 eV (0.61 on average) were 25% off, and 100% had the right sign. So rev-vdW-DF2 missed our pass mark (0.2 eV and 25%, with differences under 50% off and 85% right in sign). Trends between faces are barely tested. No measured case had a halogen, a precursor or a large ligand, or was on Mo or a compound."], "this_network": {"fragments": 87, "steps": {"with a saddle": 107, "with no saddle on their lowest proposed path": 3, "with an estimated top": 9, "dropped, since a fragment of theirs falls apart by itself": 1}, "layers": 14}, "how_steps_are_given": "Each functional's list is the reaction energy and the barrier (electronic, in eV), and log10 of the rate constant per second at 200, 300 and 400 °C. All are for the bare face, and count from reactants that lie apart, so crowding changes them. A rate is the constant times each reactant's coverage, and a landing's is for one site at its dose's pressure. The bonds and the prefactor are rev-vdW-DF2's, and the prefactor goes with the electronic barrier at 300 °C. The lists of fastest steps rank only scissions, chosen transfers and desorption, and not additions or most other reverse steps, which may be faster.", "cycle": {"simulation": "rev-vdW-DF2's at 300 °C", "outcome": "self-limited growth", "its last cycle's balance for each Ir atom, to two figures, without traces but with side reactions, which an endless supply of gas can make huge": "Ir(C2H4)2Cp(g) + 1.7 Al(CH3)2Cl(g) → 0.99 IrAl(s) + 0.17 Al(CH3)Cl2(g) + 0.4 AlCl3(g) + 0.054 AlHCl2(g) + 0.083 AlCl(g) + CpH(g) + 2 C2H4(g) + 1.6 C2H2(g) + 2.7 H2(g) + 0.071 CH4(g)", "route": "One closed route along that cycle's net flows, for one unit of IrAl. Others run beside it, so its net reaction needn't be the balance. On balance this route takes up no H2.", "net": {"reaction": "Ir(C2H4)2Cp(g) + 3/2 Al(CH3)2Cl(g) → IrAl(s) + 1/2 AlCl3(g) + CpH(g) + 2 C2H4(g) + 3/2 C2H2(g) + 5/2 H2(g)", "electronic energy, and free energy at 200, 300 and 400 °C with each gas at 1 bar, in eV": {"rev-vdW-DF2": [3.1, -0.5, -1.12, -1.74], "r²SCAN+rVV10": [3.49, -0.12, -0.74, -1.36], "optB88-vdW": [3.06, -0.54, -1.16, -1.78], "RPBE": [2.81, -0.79, -1.41, -2.03]}, "agreement": "The functionals agree on the sign at 300 °C, where they differ by up to 0.67 eV, or 60% of its mean size.", "by_other_methods": {"about": "Enthalpy at 298 K, partly from measurement. The gases and the solid's free atoms are in each method, in Gaussians, with rev-vdW-DF2's vibrations. The atoms condense by their elements' measured enthalpies of sublimation (CRC Handbook, 2000), and a compound forms from its elements in rev-vdW-DF2. It has no spin–orbit coupling, whose lowering of a heavy atom would put deposition further downhill. No rate or simulation uses it. Against the tabulated enthalpies of 12 reductions of gaseous halides and oxides by H₂, the mean absolute error was 0.46 eV (20% of the mean size) in ωB97M-V, 0.55 (23%) in ωB97M(2) and 0.35 (15%) in CCSD(T). So ωB97M-V missed our pass mark (0.5 eV and 15%). On the 26 reactions by which the slabs' methods were checked, the mean absolute error was 0.72 eV (21% of the mean size) in ωB97M-V, 0.85 (25%) in ωB97M(2) and 0.32 (9.4%) in CCSD(T). On the 3 that burn ligands, the mean absolute error was 1.68 eV (2.7% of the mean size) in ωB97M-V, 1.68 (2.7%) in ωB97M(2) and 0.32 (2.1%) in CCSD(T) (on the 1 that gave a value). No scored case had Rh or Ir.", "enthalpy_at_25_°C_eV": {"CCSD(T)": 2.86, "ωB97M-V": 3.0, "ωB97M(2)": 3.71}}}, "doses": [{"dose": "Ir(C2H4)2Cp", "sum": "Ir(C2H4)2Cp(g) + Al* → IrAl(s) + CCHCHCHC* + 2 C2H4(g) + H2(g)", "steps": [{"step": "Ir(C2H4)2Cp(g) → Ir(C2H4)2(Cp)*", "rev-vdW-DF2": [-0.66, 0.0, 3.7, 3.6, 3.6], "r²SCAN+rVV10": [-0.84, 0.0, 3.7, 3.6, 3.6], "optB88-vdW": [-0.72, 0.0, 3.7, 3.6, 3.6], "RPBE": [0.39, 0.39, -5.7, -4.7, -4.0]}, {"step": "Ir(C2H4)2(Cp)* → Ir(cyclo[CCHCHCHCH])(C2H4)2* + H*", "rev-vdW-DF2": [-2.01, 0.09, 12.7, 12.6, 12.6], "r²SCAN+rVV10": [-2.34, 0.04, 13.0, 13.1, 13.0], "optB88-vdW": [-1.75, 0.16, 11.9, 12.0, 12.0], "RPBE": [-0.82, 0.31, 10.3, 10.6, 10.9], "bonds_at_the_saddle": "C–H 1.47 Å", "log10_prefactor": 13.4}, {"step": "Ir(cyclo[CCHCHCHCH])(C2H4)2* → Ir(C2H4)2* + cyclo[CCHCHCHCH]*", "rev-vdW-DF2": [0.42, 0.79, 5.2, 6.8, 7.9], "r²SCAN+rVV10": [0.56, 1.03, 2.7, 4.7, 6.1], "optB88-vdW": [0.23, 0.6, 7.3, 8.5, 9.3], "RPBE": [-0.02, 0.53, 8.0, 9.0, 9.8], "bonds_at_the_saddle": "Ir–C 2.44 Å", "log10_prefactor": 13.7}, {"step": "Ir(C2H4)2* → Ir(C2H4)* + C2H4*", "rev-vdW-DF2": [-0.13, 0.72, 5.9, 7.2, 8.1], "r²SCAN+rVV10": [-0.16, 0.76, 5.6, 6.9, 7.8], "optB88-vdW": [-0.05, 0.75, 5.6, 7.0, 7.9], "RPBE": [-0.27, 0.85, 4.6, 6.1, 7.1], "bonds_at_the_saddle": "Ir–C 2.38 Å", "log10_prefactor": 13.5}, {"step": "cyclo[CCHCHCHCH]* → cyclo[CCCHCHCH]* + H*", "rev-vdW-DF2": [-0.34, 0.47, 9.2, 9.9, 10.4], "r²SCAN+rVV10": [-0.44, 0.41, 9.9, 10.5, 10.9], "optB88-vdW": [-0.32, 0.5, 8.9, 9.7, 10.2], "RPBE": [-0.32, 0.5, 9.0, 9.7, 10.2], "bonds_at_the_saddle": "C–H 1.43 Å", "log10_prefactor": 14.1}, {"step": "cyclo[CCCHCHCH]* → CCHCHCHC*", "rev-vdW-DF2": [-0.34, 0.81, 4.7, 6.2, 7.2], "r²SCAN+rVV10": [-0.4, 0.86, 4.3, 5.8, 6.9], "optB88-vdW": [-0.27, 0.81, 4.8, 6.2, 7.2], "RPBE": [-0.35, 0.87, 4.1, 5.7, 6.8], "bonds_at_the_saddle": "C–C 2.25 Å", "log10_prefactor": 13.3}, {"step": "Ir(C2H4)* → Ir* + C2H4*", "note": "Its lowest proposed path had no saddle. Any further barrier is the height of a pose on that path over the lowest one.", "rev-vdW-DF2": [0.43, 1.11, 1.0, 3.1, 4.6], "r²SCAN+rVV10": [0.42, 1.14, 0.7, 2.9, 4.4], "optB88-vdW": [0.43, 1.11, 1.0, 3.2, 4.7], "RPBE": [0.73, 1.48, -3.0, -0.1, 1.9], "log10_prefactor": 12.9}, {"step": "C2H4* → C2H4(g)", "times": "2", "rev-vdW-DF2": [1.34, 1.34, 3.1, 5.4, 7.0], "r²SCAN+rVV10": [1.57, 1.57, 0.6, 3.3, 5.2], "optB88-vdW": [1.24, 1.24, 4.1, 6.3, 7.7], "RPBE": [0.69, 0.69, 10.0, 11.1, 11.9], "log10_prefactor": 17.2}, {"step": "2 H* → H2*, with no saddle by assumption", "note": "Many starts of H2* fell apart as they relaxed on the learned potential PET-MAD, so the simulation lets it split and rejoin with no saddle, beside any path that has one. DFT didn't test that.", "reaction_energy_eV": {"rev-vdW-DF2": 1.2, "r²SCAN+rVV10": 1.43, "optB88-vdW": 1.09, "RPBE": 1.04}}, {"step": "H2* → H2(g)", "rev-vdW-DF2": [0.04, 0.04, 11.7, 11.6, 11.5], "r²SCAN+rVV10": [0.04, 0.04, 11.7, 11.6, 11.5], "optB88-vdW": [0.06, 0.06, 11.5, 11.5, 11.4], "RPBE": [-0.01, 0.0, 12.2, 12.0, 11.9], "log10_prefactor": 11.9}, {"step": "Ir* → Ir(s)", "reaction_energy_eV": {"rev-vdW-DF2": -1.71, "r²SCAN+rVV10": -1.82, "optB88-vdW": -1.55, "RPBE": -1.53}}, {"step": "1/3 Ir(s) + Al* → 1/3 IrAl3(s)", "times": "3", "reaction_energy_eV": {"rev-vdW-DF2": 0.01, "r²SCAN+rVV10": -0.05, "optB88-vdW": 0.0, "RPBE": -0.2}}, {"step": "1/2 IrAl3(s) → 1/2 IrAl(s) + Al*", "times": "2", "reaction_energy_eV": {"rev-vdW-DF2": -0.5, "r²SCAN+rVV10": -0.49, "optB88-vdW": -0.49, "RPBE": -0.29}}]}, {"dose": "Al(CH3)2Cl", "sum": "3/2 Al(CH3)2Cl(g) → 1/2 AlCl3(g) + Al* + 3/2 C2H2(g) + 3 H2(g)", "steps": [{"step": "Al(CH3)2Cl(g) → Al(CH3)2Cl*", "times": "3/2", "rev-vdW-DF2": [-1.93, 0.0, 4.7, 4.9, 4.8], "r²SCAN+rVV10": [-2.2, 0.0, 4.0, 4.8, 4.8], "optB88-vdW": [-1.87, 0.0, 4.5, 4.9, 4.8], "RPBE": [-0.87, 0.0, 4.9, 4.9, 4.8]}, {"step": "Al(CH3)2Cl* → Al(CH3)Cl* + CH3*", "times": "3/2", "note": "Its top isn't a converged saddle, but is held where a learned potential's was.", "rev-vdW-DF2": [-0.21, 0.16, 12.4, 12.7, 12.9], "r²SCAN+rVV10": [-0.16, 0.23, 11.6, 12.1, 12.4], "optB88-vdW": [-0.23, 0.11, 12.9, 13.1, 13.1], "RPBE": [-0.32, 0.04, 13.0, 13.1, 13.1], "log10_prefactor": 14.1}, {"step": "Al(CH3)Cl* → AlCl* + CH3*", "times": "3/2", "note": "Its lowest proposed path had no saddle. Any further barrier is the height of a pose on that path over the lowest one.", "rev-vdW-DF2": [-0.11, 0.36, 8.8, 9.5, 10.0], "r²SCAN+rVV10": [-0.19, 0.21, 10.3, 10.8, 11.1], "optB88-vdW": [-0.04, 0.49, 7.3, 8.2, 8.9], "RPBE": [-0.11, 0.47, 7.6, 8.5, 9.1], "log10_prefactor": 12.6}, {"step": "AlCl* → Al* + Cl*", "rev-vdW-DF2": [1.03, 1.14, 0.3, 2.4, 3.9], "r²SCAN+rVV10": [1.14, 1.27, -1.2, 1.2, 2.8], "optB88-vdW": [1.08, 1.17, 0.0, 2.1, 3.6], "RPBE": [1.39, 1.47, -3.3, -0.6, 1.3], "bonds_at_the_saddle": "Al–Cl 2.78 Å", "log10_prefactor": 12.4}, {"step": "AlCl* + Cl* → AlCl2*", "times": "1/2", "rev-vdW-DF2": [-0.11, 0.16, 10.7, 11.0, 11.2], "r²SCAN+rVV10": [-0.04, 0.18, 10.4, 10.8, 11.0], "optB88-vdW": [-0.19, 0.13, 11.1, 11.3, 11.5], "RPBE": [-0.18, 0.16, 10.7, 11.0, 11.2], "bonds_at_the_saddle": "Al–Cl 2.67 Å", "log10_prefactor": 12.4}, {"step": "AlCl2* + Cl* → AlCl3*", "times": "1/2", "rev-vdW-DF2": [0.02, 0.27, 9.2, 9.7, 10.1], "r²SCAN+rVV10": [0.01, 0.17, 10.4, 10.7, 10.9], "optB88-vdW": [-0.02, 0.3, 8.9, 9.5, 9.9], "RPBE": [0.01, 0.37, 8.2, 8.9, 9.4], "bonds_at_the_saddle": "Al–Cl 3.45 Å", "log10_prefactor": 12.2}, {"step": "AlCl3* → AlCl3(g)", "times": "1/2", "rev-vdW-DF2": [2.08, 2.08, -4.7, -1.1, 1.5], "r²SCAN+rVV10": [2.29, 2.29, -7.0, -2.9, -0.1], "optB88-vdW": [2.08, 2.08, -4.7, -1.1, 1.5], "RPBE": [1.08, 1.08, 5.9, 7.7, 9.0], "log10_prefactor": 17.2}, {"step": "CH3* → CH2* + H*", "times": "3", "rev-vdW-DF2": [-0.05, 0.48, 8.1, 8.8, 9.3], "r²SCAN+rVV10": [-0.17, 0.39, 9.1, 9.6, 10.0], "optB88-vdW": [0.07, 0.62, 6.6, 7.6, 8.2], "RPBE": [0.08, 0.59, 7.0, 7.8, 8.5], "bonds_at_the_saddle": "C–H 1.55 Å", "log10_prefactor": 13.0}, {"step": "CH2* → CH* + H*", "times": "3", "rev-vdW-DF2": [-0.15, 0.59, 7.9, 8.8, 9.5], "r²SCAN+rVV10": [-0.21, 0.63, 7.5, 8.5, 9.2], "optB88-vdW": [-0.09, 0.59, 7.9, 8.8, 9.5], "RPBE": [-0.16, 0.7, 6.7, 7.9, 8.7], "bonds_at_the_saddle": "C–H 1.48 Å", "log10_prefactor": 14.0}, {"step": "2 CH* → C2H2*", "times": "3/2", "rev-vdW-DF2": [-1.17, 0.81, 3.3, 4.8, 5.9], "r²SCAN+rVV10": [-1.2, 0.86, 2.7, 4.4, 5.5], "optB88-vdW": [-1.25, 0.73, 4.1, 5.5, 6.5], "RPBE": [-1.05, 0.98, 1.5, 3.4, 4.7], "bonds_at_the_saddle": "C–C 2.18 Å", "log10_prefactor": 12.0}, {"step": "C2H2* → C2H2(g)", "times": "3/2", "rev-vdW-DF2": [2.75, 2.75, -11.4, -6.5, -3.0], "r²SCAN+rVV10": [3.1, 3.1, -15.1, -9.5, -5.6], "optB88-vdW": [2.6, 2.6, -9.8, -5.1, -1.8], "RPBE": [2.08, 2.08, -4.2, -0.5, 2.1], "log10_prefactor": 17.7}, {"step": "2 H* → H2*, with no saddle by assumption", "times": "3", "values": "as above"}, {"step": "H2* → H2(g)", "times": "3", "values": "as above"}]}, {"dose": "H2", "sum": "CCHCHCHC* + 3/2 H2(g) → CpH(g)", "steps": [{"step": "CCHCHCHC* → cyclo[CCCHCHCH]*", "rev-vdW-DF2": [0.34, 1.15, 1.1, 3.2, 4.7], "r²SCAN+rVV10": [0.4, 1.26, 0.0, 2.3, 3.9], "optB88-vdW": [0.27, 1.08, 2.0, 3.9, 5.3], "RPBE": [0.35, 1.22, 0.4, 2.6, 4.2], "bonds_at_the_saddle": "C–C 2.25 Å", "log10_prefactor": 13.4}, {"step": "H2(g) → H2*", "times": "3/2", "rev-vdW-DF2": [-0.04, 0.0, 5.8, 5.7, 5.7], "r²SCAN+rVV10": [-0.04, 0.0, 5.8, 5.7, 5.7], "optB88-vdW": [-0.06, 0.0, 5.8, 5.7, 5.7], "RPBE": [0.01, 0.01, 5.8, 5.7, 5.7]}, {"step": "H2* → 2 H*, with no saddle by assumption", "times": "3/2", "note": "Many starts of H2* fell apart as they relaxed on the learned potential PET-MAD, so the simulation lets it split and rejoin with no saddle, beside any path that has one. DFT didn't test that.", "reaction_energy_eV": {"rev-vdW-DF2": -1.2, "r²SCAN+rVV10": -1.43, "optB88-vdW": -1.09, "RPBE": -1.04}}, {"step": "cyclo[CCCHCHCH]* + H* → cyclo[CCHCHCHCH]*", "rev-vdW-DF2": [0.34, 0.81, 3.6, 5.1, 6.2], "r²SCAN+rVV10": [0.44, 0.85, 3.2, 4.8, 5.9], "optB88-vdW": [0.32, 0.82, 3.5, 5.0, 6.1], "RPBE": [0.32, 0.81, 3.6, 5.1, 6.1], "bonds_at_the_saddle": "C–H 1.43 Å", "log10_prefactor": 12.2}, {"step": "cyclo[CCHCHCHCH]* + H* → (Cp)*", "rev-vdW-DF2": [-0.39, 0.52, 7.0, 8.0, 8.7], "r²SCAN+rVV10": [-0.38, 0.54, 6.9, 7.9, 8.5], "optB88-vdW": [-0.37, 0.55, 6.7, 7.7, 8.4], "RPBE": [-0.34, 0.52, 7.0, 8.0, 8.7], "bonds_at_the_saddle": "C–H 1.57 Å", "log10_prefactor": 12.6}, {"step": "(Cp)* + H* → CpH*", "rev-vdW-DF2": [-0.18, 0.85, 3.1, 4.7, 5.7], "r²SCAN+rVV10": [-0.25, 0.82, 3.5, 4.9, 5.9], "optB88-vdW": [-0.14, 0.95, 2.1, 3.8, 4.9], "RPBE": [-0.18, 0.94, 2.1, 3.8, 5.0], "bonds_at_the_saddle": "C–H 1.58 Å", "log10_prefactor": 12.1}, {"step": "CpH* → CpH(g)", "rev-vdW-DF2": [2.08, 2.08, -2.9, 0.8, 3.4], "r²SCAN+rVV10": [2.45, 2.45, -6.8, -2.4, 0.6], "optB88-vdW": [1.87, 1.87, -0.6, 2.7, 5.0], "RPBE": [0.84, 0.84, 10.4, 11.8, 12.7], "log10_prefactor": 19.1}]}]}, "competing_reactions": {"fastest_steps_of_each_reactant_and_ligand": {"Ir(C2H4)2(Cp)*": [{"step": "Ir(C2H4)2(Cp)* → Ir(cyclo[CCHCHCHCH])(C2H4)2* + H*", "values": "as above"}, {"step": "Ir(C2H4)2(Cp)* → Ir(C2H4)2Cp(g)", "rev-vdW-DF2": [0.66, 0.66, 11.1, 12.1, 12.8], "r²SCAN+rVV10": [0.84, 0.84, 9.2, 10.6, 11.5], "optB88-vdW": [0.72, 0.72, 10.5, 11.7, 12.4], "RPBE": [-0.39, 0.0, 13.0, 13.1, 13.1], "log10_prefactor": 18.0}, {"step": "Ir(C2H4)2(Cp)* + H* → Ir(C2H4)2* + CpH*", "note": "Its top is the highest of several saddles.", "rev-vdW-DF2": [-2.15, 0.99, -0.4, 1.4, 2.7], "r²SCAN+rVV10": [-2.41, 0.98, -0.3, 1.5, 2.8], "optB88-vdW": [-2.03, 1.03, -0.8, 1.1, 2.4], "RPBE": [-1.35, 1.72, -8.2, -5.0, -2.8], "bonds_at_the_saddle": "Ir–C 2.12 Å, C–H 2.31 Å", "log10_prefactor": 10.1}], "Al(CH3)2Cl*": [{"step": "Al(CH3)2Cl* → Al(CH3)Cl* + CH3*", "values": "as above"}, {"step": "Al(CH3)2Cl* → Al(CH3)2* + Cl*", "rev-vdW-DF2": [0.28, 8.0, 8.9, 9.6], "r²SCAN+rVV10": [0.23, 0.5, 8.1, 9.0, 9.7], "optB88-vdW": [0.35, 0.56, 7.5, 8.5, 9.3], "RPBE": [0.3, 0.47, 8.4, 9.3, 9.9], "bonds_at_the_saddle": "Al–Cl 4.57 Å", "log10_prefactor": 13.4}, {"step": "Al(CH3)2Cl* → Al(CH3)2Cl(g)", "rev-vdW-DF2": [1.93, 1.93, -1.3, 2.1, 4.5], "r²SCAN+rVV10": [2.2, 2.2, -4.2, -0.3, 2.4], "optB88-vdW": [1.87, 1.87, -0.6, 2.7, 4.9], "RPBE": [0.87, 0.87, 10.0, 11.4, 12.4], "log10_prefactor": 19.1}], "H2*": [{"step": "H2* → 2 H*, with no saddle by assumption", "values": "as above"}, {"step": "H2* → H2(g)", "values": "as above"}, {"step": "H2* → 2 H*", "rev-vdW-DF2": [-1.2, 0.11, 10.2, 10.4, 10.5], "r²SCAN+rVV10": [-1.43, 0.03, 11.0, 11.0, 11.1], "optB88-vdW": [-1.09, 0.13, 10.0, 10.2, 10.3], "RPBE": [-1.04, 0.21, 9.1, 9.5, 9.8], "bonds_at_the_saddle": "H–H 0.77 Å", "log10_prefactor": 11.3}], "C2H4*": [{"step": "C2H4* → CH2CH* + H*", "rev-vdW-DF2": [0.05, 0.68, 6.7, 7.7, 8.5], "r²SCAN+rVV10": [-0.02, 0.64, 7.2, 8.1, 8.8], "optB88-vdW": [0.14, 0.8, 5.4, 6.7, 7.5], "RPBE": [0.14, 0.78, 5.6, 6.8, 7.7], "bonds_at_the_saddle": "C–H 1.52 Å", "log10_prefactor": 13.7}, {"step": "C2H4* → C2H4(g)", "values": "as above"}, {"step": "C2H4* → 2 CH2*", "rev-vdW-DF2": [0.96, 1.93, -6.7, -3.3, -0.9], "r²SCAN+rVV10": [0.93, 2.05, -7.9, -4.3, -1.7], "optB88-vdW": [1.05, 1.9, -6.4, -3.0, -0.6], "RPBE": [1.05, 2.03, -7.7, -4.1, -1.6], "bonds_at_the_saddle": "C–C 2.75 Å", "log10_prefactor": 13.7}], "(Cp)*": [{"step": "(Cp)* → cyclo[CCHCHCHCH]* + H*", "rev-vdW-DF2": [0.39, 0.91, 4.9, 6.4, 7.4], "r²SCAN+rVV10": [0.38, 0.91, 4.8, 6.4, 7.4], "optB88-vdW": [0.37, 0.92, 4.7, 6.3, 7.3], "RPBE": [0.34, 0.85, 5.5, 6.9, 7.9], "bonds_at_the_saddle": "C–H 1.57 Å", "log10_prefactor": 14.4}], "CH3*": [{"step": "CH3* → CH2* + H*", "values": "as above"}, {"step": "CH3* → CH3(g)", "rev-vdW-DF2": [2.04, 2.04, -4.9, -1.3, 1.1], "r²SCAN+rVV10": [1.93, 1.93, -3.6, -0.3, 2.0], "optB88-vdW": [1.99, 1.99, -4.3, -0.9, 1.5], "RPBE": [1.58, 1.58, 0.1, 2.8, 4.6], "log10_prefactor": 16.6}]}, "the_precursor_alone": {"about": "One dose and purge of the precursor on the clean face at 400 °C, in rev-vdW-DF2's simulation.", "gases_given_off_less_taken_up_per_nm2": {"H2(g)": 6.6, "C2H4(g)": 4.6, "Ir(C2H4)2Cp(g)": -3.0}, "left_on_each_nm2": {"CCHCHCC*": 1.8, "CCHCHCHC*": 1.3, "C2*": 1.0, "CCHCHC*": 0.21, "Ir*": 0.065}, "one_of_its_routes": "Ir(C2H4)2Cp(g) → Ir(s) + CCHCHCHC* + 2 C2H4(g) + H2(g)", "steps": [{"step": "Ir(C2H4)2Cp(g) → Ir(C2H4)2(Cp)*", "values": "as above"}, {"step": "Ir(C2H4)2(Cp)* → Ir(cyclo[CCHCHCHCH])(C2H4)2* + H*", "values": "as above"}, {"step": "Ir(cyclo[CCHCHCHCH])(C2H4)2* → Ir(C2H4)2* + cyclo[CCHCHCHCH]*", "values": "as above"}, {"step": "Ir(C2H4)2* → Ir(C2H4)* + C2H4*", "values": "as above"}, {"step": "cyclo[CCHCHCHCH]* → cyclo[CCCHCHCH]* + H*", "values": "as above"}, {"step": "cyclo[CCCHCHCH]* → CCHCHCHC*", "values": "as above"}, {"step": "Ir(C2H4)* → Ir* + C2H4*", "values": "as above"}, {"step": "C2H4* → C2H4(g)", "times": "2", "values": "as above"}, {"step": "2 H* → H2*, with no saddle by assumption", "values": "as above"}, {"step": "H2* → H2(g)", "values": "as above"}, {"step": "Ir* → Ir(s)", "values": "as above"}]}, "by_thermodynamics": {"about": "Each reactant's most favourable overall reaction by itself or with the film, whatever its rate, among the calculated solids and this network's gases, by rev-vdW-DF2's free energy at 300 °C.", "Ir(C2H4)2Cp": {"reaction": "Ir(C2H4)2Cp(g) → Ir(s) + 23/4 C(s) + 13/4 CH4(g)", "electronic energy, and free energy at 200, 300 and 400 °C with each gas at 1 bar, in eV": {"rev-vdW-DF2": [-5.13, -6.44, -6.68, -6.92], "r²SCAN+rVV10": [-5.27, -6.58, -6.82, -7.06], "optB88-vdW": [-5.21, -6.52, -6.77, -7.0], "RPBE": [-4.32, -5.63, -5.88, -6.11]}, "agreement": "The functionals agree on the sign at 300 °C, where they differ by up to 0.94 eV, or 14% of its mean size."}, "Al(CH3)2Cl": {"reaction": "1/3 IrAl(s) + Al(CH3)2Cl(g) → 1/3 AlCl3(s) + 1/3 IrAl3(s) + 1/2 C(s) + 3/2 CH4(g)", "electronic energy, and free energy at 200, 300 and 400 °C with each gas at 1 bar, in eV": {"rev-vdW-DF2": [-1.32, -1.18, -1.15, -1.12], "r²SCAN+rVV10": [-1.44, -1.29, -1.27, -1.24], "optB88-vdW": [-1.29, -1.14, -1.12, -1.09], "RPBE": [-0.86, -0.71, -0.69, -0.66]}, "agreement": "The functionals agree on the sign at 300 °C, where they differ by up to 0.58 eV, or 55% of its mean size."}, "H2": "none"}, "decomposition_in_the_gas": {"method": "Single points in Gaussian bases in our DFT code, on PBE0-D3(BJ) structures, for the single steps that a search with the learned potential OrbMol-v2 found likeliest. Saddles have transition-state theory's rates, and bonds that break without one a ceiling, from rejoining at every collision. The rates are for 10 Pa of the vapour in 100 Pa of N2, and are forward ones alone, so less is lost where the products rejoin. Surfaces, chains and routes of several steps aren't counted, and can be far faster. Against 5 measured rates of silanes' and aluminium alkyls' eliminations at high pressure, the rates were off by a mean factor of 18.1 in ωB97M-V, 19.8 in PBE0-D3(BJ) and 86.0 in r²SCAN-D4. As free-energy barriers, in ωB97M-V, 8 differences between them of over 0.2 eV (0.68 on average) were 29% off, and 100% had the right sign. So ωB97M-V missed our pass mark (tenfold, with differences under 50% off and 85% right in sign). No transition metal's rate was checked, nor the slowing at low pressure. These rates aren't in the simulation.", "Ir(C2H4)2Cp": {"fastest_at_400_°C": "Ir(C2H4)2Cp → Ir(C2H4)Cp + C2H4", "log10 of a ceiling on the calculated channels' forward rate per second at 200, 300 and 400 °C": {"ωB97M-V": [-3.6, 0.2, 2.9], "PBE0-D3(BJ)": [-4.6, -0.6, 2.2], "r²SCAN-D4": [-4.5, -0.5, 2.4], "ωB97M(2)": [-5.3, -1.1, 1.8], "CCSD(T)": [-4.0, -0.1, 2.7]}}, "Al(CH3)2Cl": {"fastest_at_400_°C": "Al(CH3)2Cl → Al(CH3)Cl + CH3", "doubts": ["Some of these results are doubtful; see the notes after them."], "log10 of a ceiling on the calculated channels' forward rate per second at 200, 300 and 400 °C": {"ωB97M-V": [-21.8, -14.8, -9.9], "PBE0-D3(BJ)": [-19.4, -12.7, -8.2], "r²SCAN-D4": [-18.0, -11.5, -7.2], "ωB97M(2)": [-21.3, -14.4, -9.6], "CCSD(T)": [-20.6, -13.8, -9.1]}, "notes_on_the_results": {"doubts": ["The splitting of Al2(CH3)4Cl2 isn't counted as decomposition. In ωB97M-V, 0.942% of the formula units in 10 Pa are single Al(CH3)2Cl at 100 °C, and 100% at 400 °C. The total lacks their reactions with each other, and the oligomers' own channels."]}}, "H2": {"fastest_at_400_°C": "H2 → 2 H", "log10 of a ceiling on the calculated channels' forward rate per second at 200, 300 and 400 °C": {"ωB97M-V": [-39.8, -31.6, -25.8], "PBE0-D3(BJ)": [-38.0, -30.1, -24.5], "r²SCAN-D4": [-39.4, -31.3, -25.6], "ωB97M(2)": [-39.8, -31.6, -25.8], "CCSD(T)": [-40.2, -31.9, -26.1]}}}}, "simulated_growth": {"about": "Simulated every 25 °C. Growth is the metal's atoms a nm² in the last cycle, and counts from 0.15. It's unlimited, as in chemical vapour deposition, if it's over 30 or if a dose of the precursor by itself still deposits over a quarter as much after 200 to 1,900 s of it, on the shared steps, which lack any traps or routes that this cycle's add. That deposit may then still be changing, by tenfold or more. What one reactant deposits otherwise is named at about that share, and etching is a net loss of the metal. Such rates assume an endless supply of gas. Self-limited growth needn't be saturated, since the cycle may clear the residues that stop a reactant by itself. A window is where growth is self-limited, the metal's share of the deposit is within 9 at.% of the film's, the precursor doesn't go on depositing with its residues, and no foreign solid is named. One is named only if it's favoured at the end of every dose (in unlimited growth, of the precursor's), among the elements and the incomplete set of compounds, nearly all binary, that were calculated. The face also has to hold over one atom a nm² of each of its foreign elements, even if only in whole ligands, so a solid may be favoured within a window too. Of several, the one that gains most for each of its atoms is named, though another may be more stable. Where the cycles swing, and no solid passes that test in all of them, one that passes it in over half of them is named. All four functionals put every checked deposition from a halide, a carbonyl or RuO4 too far uphill, by about half of its enthalpy's mean size, so a lack of growth, or etching, may be false even where they agree.", "doubt": "The precursor's carbon has no sink in the model's main runs, so any that stays shuts the face, and limits the growth by assumption. A lack of deposition by the precursor alone, or a window's upper end, is therefore no sign that it's stable. In the other limit, if its carbon can also become graphite with no barrier, which may be too easy, the precursor alone first goes on depositing at 425 °C in rev-vdW-DF2. Only bare C atoms and chains become graphite, so any other fragments can jam the face, and delay that by over 100 K.", "rev-vdW-DF2": {"outcomes": {"50 to 100 °C": "no growth of IrAl", "150 to 225 °C": "self-limited growth, with solid C favoured", "250 to 350 °C": "self-limited growth", "375 to 450 °C": "self-limited growth, with solid C favoured", "475 to 650 °C": "self-limited growth"}, "°C": [100, 150, 200, 250, 300, 350, 400], "Ir in a cycle": [0.047, 1.4, 1.8, 0.75, 2.0, 2.2, 2.5], "Al in a cycle": [0.047, 1.4, 1.8, 0.76, 2.1, 2.3, 2.7], "Ir from the precursor alone, with no sink for its carbon": [0.021, 0, 0, 0, 0, 0, 0], "Ir from the precursor alone, if its residues can form solids, and its carbon graphite, with no barrier": [0.021, 0, 0, 0, 0, 0, 0], "still_changing_in_the_last_cycle": "100 to 125 and 250 to 275 °C", "C left in broken ligands by its first dose": [11, 13, 18, 19, 19, 19, 18], "at_100_°C_where_the_cycles_give_no_growth": {"left_on_each_nm2": {"AlCl*": 7.6, "H*": 5.8, "Al*": 3.9, "Ir(Cp)*": 2.0}, "most_limiting_step": "Ir(C2H4)* → Ir* + C2H4*, in the dose and purge of Al(CH3)2Cl. Its barrier on the bare face is 1.11 eV. Made ten times faster both ways, it raises the growth a few cycles later from 0.045 to 0.1, the most of 33 tried that pile up no residue. Over the last 20 of 200 more cycles the mean growth is 0.082 with that haste, and 0.022 without. It makes a bare adatom, which real growth may not need."}}, "r²SCAN+rVV10": {"outcomes": {"50 to 125 °C": "no growth of IrAl", "150 to 625 °C": "self-limited growth", "650 °C": "self-limited growth, off the film's composition"}, "°C": [100, 150, 200, 250, 300, 350, 400], "Ir in a cycle": [0.008, 0.31, 1.4, 1.2, 0.62, 1.6, 2.1], "Al in a cycle": [0, 0.32, 1.4, 1.2, 0.62, 1.6, 2.1], "Ir from the precursor alone, with no sink for its carbon": [0.027, 0, 0, 0, 0, 0, 0], "Ir from the precursor alone, if its residues can form solids, and its carbon graphite, with no barrier": [0.027, 0, 0.01, 0, 0, 0, 0], "where_the_layer_swings_from_cycle_to_cycle_so_that_the_last_ones'_mean_is_given": "200 °C", "C left in broken ligands by its first dose": [11, 14, 18, 17, 19, 18, 17], "at_125_°C_where_the_cycles_give_no_growth": {"left_on_each_nm2": {"H*": 12, "CCHCHCHC*": 3.8, "AlH(CH3)*": 3.1, "Al(CH3)*": 2.7}, "most_limiting_step": "CpH* → CpH(g), in the dose and purge of H2. Its barrier on the bare face is 2.45 eV. Made ten times faster both ways, it raises the growth a few cycles later from 0.011 to 0.032, the most of 17 tried that pile up no residue. Over the last 20 of 200 more cycles the mean growth is 0.052 with that haste, and 0.011 without."}}, "optB88-vdW": {"outcomes": {"50 to 125 °C": "no growth of IrAl", "150 to 275 °C": "self-limited growth, with solid C favoured", "300 °C": "self-limited growth", "325 to 400 °C": "self-limited growth, with solid C favoured", "425 to 525 °C": "self-limited growth", "550 to 650 °C": "self-limited growth, off the film's composition"}, "°C": [100, 150, 200, 250, 300, 350, 400], "Ir in a cycle": [0, 1.2, 2.1, 2.2, 2.7, 3.1, 3.3], "Al in a cycle": [0.013, 1.1, 2.1, 2.5, 3.2, 3.7, 4.0], "Ir from the precursor alone, with no sink for its carbon": [0.021, 0, 0, 0, 0, 0, 0], "Ir from the precursor alone, if its residues can form solids, and its carbon graphite, with no barrier": [0.021, 0, 0, 0, 0, 0, 0.099], "still_changing_in_the_last_cycle": "100 to 125 °C", "earlier_cycles_that_did_grow_where_the_last_doesn't,_if_ten_or_more": {"125 °C": 80}, "where_the_layer_swings_from_cycle_to_cycle_so_that_the_last_ones'_mean_is_given": "150 °C", "C left in broken ligands by its first dose": [11, 14, 19, 19, 19, 19, 19], "at_125_°C_where_the_cycles_give_no_growth": {"left_on_each_nm2": {"Al(CH3)*": 5.4, "Ir(Cp)*": 3.0, "H*": 1.6, "AlCl*": 1.3}, "most_limiting_step": "None was confirmed. Making CH2CHCH* + H* → CH3CHCH* ten times faster both ways raises the growth a few cycles later from 0.14 to 0.3, the most of 31 tried that pile up no residue, but that gain fades. Over the last 20 of 200 more cycles the mean growth is 0.078 with that haste, and 0.066 without. No other step was followed so long."}}, "RPBE": {"outcomes": {"50 °C": "no growth of IrAl, with solid C favoured", "75 to 200 °C": "no growth of IrAl", "225 to 400 °C": "no growth of IrAl, with solid C favoured", "425 to 650 °C": "no growth of IrAl"}, "°C": [100, 150, 200, 250, 300, 350, 400], "Ir in a cycle": [0, 0, 0, 0, 0, 0, 0], "Al in a cycle": [0, 0, 0.07, 0.01, 0, 0, 0], "Ir from the precursor alone, with no sink for its carbon": [0, 0, 0, 0, 0, 0, 0], "Ir from the precursor alone, if its residues can form solids, and its carbon graphite, with no barrier": [0, 0, 0, 0, 0, 0, 0], "still_changing_in_the_last_cycle": "200 to 300 °C", "C left in broken ligands by its first dose": [0, 0, 0, 0, 0, 0, 0], "at_400_°C_where_the_cycles_give_no_growth": {"left_on_each_nm2": {"AlCl*": 3.8, "Al*": 2.7, "CCHCHCHC*": 0.29}, "most_limiting_step": "Ir(C2H4)2(Cp)* → Ir(cyclo[CCHCHCHCH])(C2H4)2* + H*, in the dose and purge of Ir(C2H4)2Cp. Its barrier on the bare face is 0.31 eV. Made ten times faster both ways, it raises the growth a few cycles later from 1.3e-05 to 0.00012, the most of 63 tried that pile up no residue. Over the last 20 of 200 more cycles the mean growth is 0.00012 with that haste, and 1.3e-05 without."}}, "rev-vdW-DF2, if every adsorbate crowds every other": {"50 to 150 °C": "no growth of IrAl", "175 to 350 °C": "self-limited growth, off the film's composition", "375 to 650 °C": "self-limited growth"}, "rev-vdW-DF2, if a metal atom can join or leave the film with one halogen, as at a kink": {"50 to 100 °C": "no growth of IrAl", "125 °C": "self-limited growth", "150 to 225 °C": "self-limited growth, with solid C favoured", "250 to 350 °C": "self-limited growth", "375 to 450 °C": "self-limited growth, with solid C favoured", "475 to 650 °C": "self-limited growth"}}, "one_simulated_cycle": {"about": "Cycle 39 of rev-vdW-DF2's simulation at 300 °C, on each nm². Only the largest amounts are given.", "doses": [{"dose": "Ir(C2H4)2Cp", "gases_given_off_less_taken_up": {"C2H4(g)": 4.0, "H2(g)": 2.3, "Ir(C2H4)2Cp(g)": -2.0, "AlCl3(g)": 0.28}, "left_after_its_purge": {"AlCl*": 6.4, "CCHCHCHC*": 3.8, "Al*": 2.7, "CCHCHC*": 0.08, "C2*": 0.059}, "change_in_solids": {"IrAl(s)": 2.1, "IrAl3(s)": -0.057}}, {"dose": "Al(CH3)2Cl", "gases_given_off_less_taken_up": {"H2(g)": 6.6, "Al(CH3)2Cl(g)": -3.5, "C2H2(g)": 3.2, "AlCl3(g)": 0.54, "Al(CH3)Cl2(g)": 0.34, "AlCl(g)": 0.15, "CH4(g)": 0.14}, "left_after_its_purge": {"AlCl*": 7.5, "Al*": 4.0, "CCHCHCHC*": 3.7, "CCHCHC*": 0.11, "CCHCHCC*": 0.1}, "change_in_solids": {"IrAl(s)": -0.056, "IrAl3(s)": 0.042}}, {"dose": "H2", "gases_given_off_less_taken_up": {"H2(g)": -3.4, "CpH(g)": 2.1, "C2H4(g)": 0.12, "AlHCl2(g)": 0.11, "AlCl(g)": 0.021, "AlCp(g)": 0.0057}, "left_after_its_purge": {"AlCl*": 7.2, "Al*": 4.0, "CCHCHCHC*": 1.8, "CCHCHC*": 0.051}, "change_in_solids": {"IrAl(s)": -0.039, "IrAl3(s)": 0.03}}]}, "simulated_window_up_to_400_°C": {"rev-vdW-DF2": "125 and 250 to 350 °C", "r²SCAN+rVV10": "150 to 400 °C", "optB88-vdW": "300 °C", "RPBE": "none", "agreement": "The functionals disagree on whether there is one.", "rev-vdW-DF2, if every adsorbate crowds every other": "375 to 400 °C", "rev-vdW-DF2, if a metal atom can join or leave the film with one halogen, as at a kink": "125 and 250 to 350 °C", "what the precursor's own deposition leaves of each window if its carbon can also become graphite with no barrier": {"rev-vdW-DF2": "125 and 250 to 350 °C", "r²SCAN+rVV10": "150 to 400 °C", "optB88-vdW": "300 °C"}, "caveat": "Within rev-vdW-DF2's window, a long dose of the precursor by itself favours solid C. It might go on decomposing on that solid, which the model can't show, so a real window may end far lower.", "solids_within_a_cycle": "At 300 °C rev-vdW-DF2 favours solid C after Ir(C2H4)2Cp, by 0.98 eV an atom; and C after Al(CH3)2Cl, by 1.80 eV an atom. The model keeps such atoms on top, for another dose to remove, so a real film may be less pure, or that solid.", "self-limited growth, without the window's other conditions": {"rev-vdW-DF2": "125 to 400 °C", "r²SCAN+rVV10": "150 to 400 °C", "optB88-vdW": "150 to 400 °C", "RPBE": "none"}}}